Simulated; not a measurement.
{"formula": "AgBiOSe", "space_group": "P4/nmm", "property": "lattice thermal conductivity", "of": {"temperature_K": 300}, "method": {"name": "the phonons' Boltzmann equation with three-phonon, four-phonon and isotope scattering, and wave-like tunnelling between branches, on forces from r²SCAN", "program": "The DFT code, phono3py 4.13 and FourPhonon 1.3, with our own scripts for the force constants", "known_error": "In our tests near 300 K, some in PBEsol, crystals that were too anharmonic for this method or had imaginary modes came out at 0.3 to 4 times the measured value."}, "notes": ["The crystal is taken as perfectly ordered, and any mixing of its elements on one kind of site, as in a solid solution, would usually lower the conductivity, and greatly if their masses differ widely.", "Wavevectors q are in the reciprocal axes of the conventional cell.", "The vibrations are calculated without spin–orbit coupling, which can shift them with such heavy atoms.", "The remaining notes are on the crystal's structure and ground state.", "The ground state's two gaps alone don't show whether spin–orbit coupling has inverted the bands.", "r²SCAN puts Cu's and Ag's filled d levels too high, so such a compound's gap is typically 0.6 to 1.1 eV too narrow, and can close.", "With spin–orbit coupling a gap in r²SCAN is usually too narrow, unless the bands are inverted, so it needn't be nearer the real one than the gap without."], "caution": "Some of these results are doubtful; see the notes after them.", "values": {"conductivity_W_per_m_K": null}, "structure": {"origin_choice": 2, "cell": {"a": 3.992, "c": 9.575}, "sites": [["Ag", "2a", 0.75, 0.25, 0], ["Bi", "2c", 0.25, 0.25, 0.3716], ["O", "2b", 0.75, 0.25, 0.5], ["Se", "2c", 0.25, 0.25, 0.7982]], "relaxed_in": "r²SCAN", "starting_structure": "a calculated one, made by putting other elements into a structure from the Materials Project or the Crystallography Open Database and relaxing it with the learned potential PET-OMat"}, "ground_state": {"method": "r²SCAN", "program": "dft", "energy_above_hull_meV_per_atom": 0, "magnetic_order": "none"}, "notes_on_the_results": {"notes": ["The conductivity isn't settled, since at 300 K the calculated widths of its phonons are on average 15.1% of their frequencies, counting none as over 100%, and we trust this perturbation theory only up to 8%. The fitted force constants give no imaginary phonon.", "The solution itself came to 0.92 W/(m K), as a mean over directions. That and the figures below may be far off, and count as no values. In our tests, crystals that were too anharmonic mostly came out at 0.4 to 0.9 times their measured conductivities, but CuI at 4 times. The force constants were fitted to the forces in 90 randomly displaced supercells, with Born charges found by perturbation theory with r²SCAN.", "By direction, the solution came to 1.20 W/(m K) in the plane of a and b, and 0.37 along c.", "The heat capacity is 2.03 MJ/(m³ K). In displacements as large as classical thermal motion's, the cubic forces are 21% of the harmonic ones. The strongest bonds set that figure, which says little of a loosely held atom. Over all the modes, most of which carry little heat, the phonons' widths are on average 15.1% of their frequencies. Four-phonon collisions make 19% of the scattering of those that carry the heat.", "Half of the heat is carried by phonons below 61 cm⁻¹, and nine tenths below 314, in a spectrum that reaches 480 and whose widest gap runs from 178 to 214. Half is carried by free paths of over 1.2 nm, in modes that hold 9.9% of the heat capacity. Half is carried by phonons that are faster than 2.0 km/s, and half by those that live longer than 0.60 ps. These medians follow whichever modes still carry the heat, so more scattering can raise them. Those figures are of the mean over directions. In the worst one, half of the heat is carried by modes that hold 0.10% of the heat capacity, and the carriers' velocities have a median component that way of 1.5 km/s, and their lifetimes a median of 4.3 ps. In the best, those are 6.6%, 1.6 km/s and 0.55 ps.", "By frequency, in steps of 50 cm⁻¹ from zero, the shares of the heat are 44, 23, 7, 1, 4, 8, 7 and 3%, with 2% above 400. By branch, counted from the lowest at each wavevector, the first 6 carry 13, 16, 12, 4, 4 and 5%, and the other 18 together 47%.", "These are the 8 modes with the largest shares of the heat on this mesh of 1,125 wavevectors, each with its number of equivalent wavevectors, its frequency, speed and lifetime, and their joint share: branch 3 at q = (1/15, 0, 0), ×4, 21 cm⁻¹, 3.8 km/s, 9.4 ps, 3.3%; branch 2 at q = (1/15, 0, 1/5), ×8, 17 cm⁻¹, 1.8 km/s, 14 ps, 2.3%; branch 3 at q = (0, 0, 1/5), ×2, 25 cm⁻¹, 3.4 km/s, 11 ps, 2.1%; branch 1 at q = (1/15, 0, 0), ×4, 9 cm⁻¹, 1.7 km/s, 28 ps, 2.1%; branch 3 at q = (1/15, 0, 1/5), ×8, 30 cm⁻¹, 2.8 km/s, 4.3 ps, 1.7%; branch 2 at q = (1/15, 1/15, 1/5), ×8, 21 cm⁻¹, 1.9 km/s, 9.0 ps, 1.4%; branch 2 at q = (1/15, 0, 0), ×4, 13 cm⁻¹, 2.1 km/s, 8.8 ps, 1.0%; branch 5 at q = (2/15, 1/15, 0), ×8, 47 cm⁻¹, 3.1 km/s, 2.2 ps, 0.8%. The modes nearest Γ also stand for the longer waves that the mesh misses, so their shares, and those of the lowest frequencies, depend on the mesh. The four-phonon rates are sampled at random, so the lifetime and share of a mode that is scattered mostly that way can be far off.", "It would be 19% higher without four-phonon scattering, the same with one isotope of each element, and 3% lower by relaxation times, which treat every collision as resisting the flow. Tunnelling between modes gives 30% of it, or 0.28 W/(m K), which is left out of the shares of the heat above. Our own correction for the longest sound waves, which phono3py's mesh samples poorly, gives 4% of the conductivity. In grains of 100 nm, whose walls scatter every phonon, it is 0.89 W/(m K), or 97% as much. That includes 0.28 W/(m K) of tunnelling, which was calculated again with the walls' scattering added to the modes' widths. Of the heat in those grains, tunnelling aside, half is carried below 66 cm⁻¹ and nine tenths below 315, and the lowest three branches carry 38%. With tunnelling, the conductivity within such a grain is 1.16 W/(m K) along a, 1.16 along b and 0.34 along c. Tunnelling isn't calculated again for the mean values without four-phonon scattering and with one isotope of each element, but is held at 0.28 W/(m K).", "By the fitted force constants, the lowest optical mode at Γ is 24 cm⁻¹, moving the atoms mostly perpendicular to c, with 51% of its kinetic energy on Se and 42% on Bi; and the lowest mode of the waves that double the cell, at A, is 14 cm⁻¹, moving the atoms mostly perpendicular to c, with 100% of its kinetic energy on Ag. Under 40 cm⁻¹ the fit can be off by tens of cm⁻¹, and can hide a weak instability. A mode can be low because its atoms are heavy, so these shares needn't show which atom is held most loosely.", "At 300 K its phonons are strongly damped. Heat then also shifts their frequencies, which is left out, and can change the value by a third or more.", "In its harmonic spectrum, by frozen waves, a mode at Γ or on the zone's boundary is too soft, beside the calculation's noise, to be sure of its frequency or that it's real."]}, "run_times": {"this_property": ["Drawing of randomly displaced supercells: 1 s on 4 vCPUs (Intel Xeon).", "r²SCAN single point, 82 runs: from 14 s (24 atoms, 12 k-points) to 43 s (40 atoms, 2×2×2 k-mesh) on 4 vCPUs (AMD EPYC), summing to 41 min.", "r²SCAN single point, 12 runs: from 13 s (24 atoms, 36 k-points) to 26 s (40 atoms, 3×3×3 k-mesh) on 16 vCPUs (AMD EPYC), summing to 3.4 min.", "r²SCAN DFPT permittivity and Born charges with their ground state (8 atoms, 144 k-points, 486-point k-mesh for the density and further k-points of its own for the field's response): 43 s on 16 vCPUs (AMD EPYC).", "phono3py and FourPhonon, phonon Boltzmann transport with three-phonon scattering and randomly sampled four-phonon processes, after a fit of force constants to given forces (8 atoms, 1,125 three-phonon q-points): 1.9 min on 16 vCPUs (AMD EPYC).", "Together these used 4.3 vCPU-hours."]}}